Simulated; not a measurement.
{"formula": "Zr5Sn3", "space_group": "P6_3/mcm", "property": "relaxed structure and ground state", "method": {"name": "r²SCAN+D3", "program": "dft", "in_general": "The crystal is relaxed with density functional theory in a plane-wave PAW code, using r²SCAN+D3, with spin. That is r²SCAN, a meta-GGA functional, with the D3(BJ) correction for dispersion forces. DFT starts from a learned potential's guess (PET-MAD or PET-OMat) where that lies near the starting structure, and from the starting structure too where the guess goes far. A few collinear magnetic orders are tried wherever a moment survives, and the relaxation keeps the starting symmetry unless such an order lowers it. All this is at 0 K, for perfectly ordered crystals, without zero-point energy, spin–orbit coupling or a Hubbard U. D3 adds an attraction between pairs of atoms, whose strength goes by their elements and their numbers of neighbours. It is used with Becke–Johnson damping and without its three-body term. D4 has one, but its pair terms differ too, since they depend on charges and have other fitted numbers. In the binding between layers, chains or molecules, that difference outweighed the triples in about half of 38 crystals that we compared. For some elements the pairs' strength can change abruptly with the number of neighbours, which put steps of up to 75 meV per atom in the energies of their measured crystals as we scaled the cells. Such steps turned up with Cr, Mn, Fe, Co, Ni, Ge, Mo, Tc, Ru, Pd, In, Sn, W, Re, Tl and Pb, though seldom with some of them.", "caveats": ["Grey tin, the reference for Sn, really lies about 0.02 eV per atom below white tin, the metal (Mehl et al., arXiv:2010.07168), and r²SCAN makes that 0.13. So a metal's formation energy can be about 0.1 eV too high for each Sn atom, as our fit to measured intermetallics also finds, with a wide scatter. That changes its energy above competing phases only as far as elemental Sn is one of those competing phases."]}, "notes": ["Grey tin, the reference for Sn, really lies about 0.02 eV per atom below white tin, the metal (Mehl et al., arXiv:2010.07168), and r²SCAN makes that 0.13. So a metal's formation energy can be about 0.1 eV too high for each Sn atom, as our fit to measured intermetallics also finds, with a wide scatter. That changes its energy above competing phases only as far as elemental Sn is one of those competing phases.", "The dispersion term of r²SCAN+D3 can change abruptly with an atom's number of neighbours. As we scaled measured crystals' cells, this put steps of up to 6 meV per atom in the energies of some with Sn. We didn't check this crystal or its elements' references for such a step. One could make its cell and energy wrong."], "structure": {"cell": {"a": 8.481, "c": 5.76}, "sites": [["Zr", "4d", "1/3", "2/3", 0], ["Zr", "6g", 0.2473, 0, 0.25], ["Sn", "6g", 0.6085, 0, 0.25]], "relaxed_in": "r²SCAN+D3", "starting_structure": "a calculated one from the Materials Project", "before_relaxation": {"space_group": "P6_3/mcm", "cell": {"a": 8.524, "c": 5.798}, "sites": [["Zr", "4d", "1/3", "2/3", 0], ["Zr", "6g", 0.2493, 0, 0.25], ["Sn", "6g", 0.6092, 0, 0.25]]}}, "values": {"volume_Å3_per_atom": 22.42, "density_g_per_cm3": 7.52, "formation_energy_eV_per_atom": -0.665, "band_gap_eV": 0.0, "magnetic_order": "none"}, "notes_on_the_results": {"notes": ["Relaxed Zr₅Sn₃: space group P6_3/mcm, 16 atoms in the primitive cell, 22.42 Å³ per atom, 7.52 g/cm³", "Neighbours: Zr1 has 8 Zr (2 at 2.88 and 6 at 3.56 Å) and 6 Sn at 2.99 Å. Zr2 has 5 Sn (2 at 2.91, 1 at 3.06 and 2 at 3.13 Å) and 10 Zr (8 at 3.56 and 2 at 3.63 Å). Sn has 9 Zr at 2.91 to 3.13 Å and 2 Sn at 3.42 Å.", "Formation energy: −0.665 eV per atom, from ω-Zr (space group P6/mmm; r²SCAN+D3 puts this form 16 meV per atom lower than hcp Zr) and grey Sn (space group Fd-3m).", "Magnetism: no moments. No lower state came from starting with parallel or opposed spins.", "Band gap (r²SCAN+D3): none, so it is a metal. The density of states at the Fermi level, averaged over about 0.1 eV, is 0.48 per eV per atom."]}, "run_times": {"this_calculation": ["r²SCAN+D3 single point, 9 runs (16 atoms): from 16 s to 67 s (both of those: 150 k-points, spin-polarised, light settings) on 4 vCPUs, summing to 6.0 min.", "r²SCAN+D3 single point, 3 runs (spin-polarised, light settings): from 30 s (16 atoms, 150 k-points) to 67 s (32 atoms, 75 k-points) on 16 vCPUs, summing to 2.4 min.", "r²SCAN+D3 relaxation (16 atoms, 175 k-points, 5 steps): 12 s on 16 vCPUs (Intel Xeon).", "r²SCAN+D3 single point with band energies (16 atoms, 175 k-points, bands at 78 k-points): 15 s on 16 vCPUs (AMD EPYC).", "s-dftd3, D3 dispersion energies at several volumes (16 atoms): 2 s on 4 vCPUs (AMD EPYC).", "Together these used 69 vCPU-minutes."]}}